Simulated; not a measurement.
{"material": "amorphous Ta₂O₅ on Si", "family": "amorphous insulators on silicon, germanium and other cubic channels", "design": {"channel": "Si", "host": "Ta", "guest": null, "share": 0.1, "nitrogen": 0}, "what": "one periodic stack of amorphous Ta₂O₅ and Si(001), with two interfaces", "formula": "Ta30O91Si88", "method": "A stack is periodic, with two abrupt interfaces on Si(001), and has no native oxide, interlayer, hydrogen or fixed charge. The insulator has just enough extra anions to take the electrons of the faces' cut bonds. The insulator was melted and quenched between the faces by the learned potential PET-MAD, with every mass set to 25 u, under restraints that keep the channel whole, its back bonds free of anions, the anions apart and the film unpolarised. Then r²SCAN relaxed it for up to about eight steps at one k-point, with the channel's inner planes held, and lined up the two sides by the potentials at their atoms. The insulator's edges are medians over 6 cells of the glass alone, which PET-MAD quenched and r²SCAN relaxed. They are from PBE0 with 1/ε∞ of exact exchange, in one snapshot of PET-MAD's zero-point and 300 K vibrations. The channel's edges are HSE06's at r²SCAN's lattice, with the valence edge raised as spin–orbit coupling raises r²SCAN's. The code is our DFT code, but for the channel's lattice and spin–orbit shift and the glass's ε∞, which are VASP's.", "check_against_measurements": {"summary": "This method failed its check, against internal photoemission from one group on 12 channels and photoemission from seven groups on silicon. Between channels, a change in the insulator's conduction edge over the channel's valence edge was 0.68 eV off (root mean square), where 0.5 was allowed and predicting no change gives 0.70. A change of insulator was 0.69 eV off for electrons, against 0.64, and 0.87 for holes, against 0.92. Without silica, both were about twice as far off as predicting no change. Against internal photoemission, the conduction edges of insulators other than silica lay 0.5 eV too low on silicon, on average, and 0.5 eV too high on germanium. Barriers for holes were 0.7 eV too high on average, and Al₂O₃'s and HfO₂'s on silicon 0.9 to 2.3 eV too high. Nine of the alloy channels weren't compared, SiGe among them. The channel's gap, which the barrier for electrons subtracts, is unchecked, as are the density, the permittivity and the bonds.", "properties": {}}, "caveats": ["The potential feels no long-range field, and it sets where the ions near the interface end up, and so the interface's dipole. Melting eight pairs again in r²SCAN moved their mean barriers by up to 0.7 eV, and the standard errors leave that out.", "A stack has a gap if r²SCAN gives it over 0.3 eV at its one k-point. The others are averaged in, and the mean is unsound if they are the majority.", "By our own rule, a cell is partly crystallised if its cations' strongest Bragg peak is over half a perfect crystal's. Glassy ones have 0.15 to 0.4 of it, and some lie between.", "The hybrid's gaps of these glasses can miss those of real films by about 2 eV either way. Silica's is 9.9 eV against a measured 8.9 (Afanas'ev and Stesmans, 2000)."], "against_photoemission": "In this design's mean, the barrier for holes is 0.93 eV above one group's measured value.", "this_stack": {"electron_barrier_ev": 0.565, "hole_barrier_ev": 3.997, "r2scan_gap_at_one_k_point_ev": 0.636}, "mean_of_all_stacks": {"electron_barrier_ev": 0.481, "hole_barrier_ev": 4.081, "percent_with_a_gap": 60.0}, "partly_crystallised": false, "strongest_bragg_peak_of_the_cations": 0.219, "mean_atom_of_the_channel_faces": {"bonds_to_insulator_anions": 2.062, "bonds_to_insulator_cations": 0.0, "bonds_along_the_face": 0.0, "share_with_under_four_bonds": 0.0}, "largest_force_left_ev_angstrom": 0.129, "quench_ps": 13.8, "structure_from_learned_potential": {"lattice_angstrom": [[10.88, 0.0, 0.0], [0.0, 10.88, 0.0], [0.0, 0.0, 30.537]], "sites_fractional": [["Si", 0.0121, 0.0211, 0.45], ["Si", 0.2093, 0.2378, 0.4476], ["Si", 0.9959, 0.4874, 0.4505], ["Si", 0.3047, 0.7748, 0.4482], ["Si", 0.4925, 0.992, 0.4346], ["Si", 0.7032, 0.1909, 0.4463], ["Si", 0.5192, 0.5206, 0.4386], ["Si", 0.7255, 0.7217, 0.4411], ["Si", 0.1091, 0.3698, 0.3991], ["Si", 0.36, 0.131, 0.4018], ["Si", 0.1313, 0.8734, 0.4089], ["Si", 0.3783, 0.6298, 0.3961], ["Si", 0.624, 0.3609, 0.4031], ["Si", 0.8681, 0.1154, 0.4019], ["Si", 0.6249, 0.8662, 0.3956], ["Si", 0.8814, 0.6198, 0.4029], ["Si", 0.9894, 0.2436, 0.3557], ["Si", 0.2441, 0.9971, 0.3578], ["Si", 0.0043, 0.7517, 0.3598], ["Si", 0.2446, 0.4968, 0.3571], ["Si", 0.4939, 0.2487, 0.3568], ["Si", 0.7504, 0.9956, 0.3548], ["Si", 0.4993, 0.7485, 0.3518], ["Si", 0.7513, 0.4938, 0.3585], ["Si", 0.125, 0.125, 0.3117], ["Si", 0.375, 0.375, 0.3117], ["Si", 0.125, 0.625, 0.3117], ["Si", 0.375, 0.875, 0.3117], ["Si", 0.625, 0.125, 0.3117], ["Si", 0.875, 0.375, 0.3117], ["Si", 0.625, 0.625, 0.3117], ["Si", 0.875, 0.875, 0.3117], ["Si", 0.0, 0.0, 0.2672], ["Si", 0.25, 0.25, 0.2672], ["Si", 0.0, 0.5, 0.2672], ["Si", 0.25, 0.75, 0.2672], ["Si", 0.5, 0.0, 0.2672], ["Si", 0.75, 0.25, 0.2672], ["Si", 0.5, 0.5, 0.2672], ["Si", 0.75, 0.75, 0.2672], ["Si", 0.125, 0.375, 0.2227], ["Si", 0.375, 0.125, 0.2227], ["Si", 0.125, 0.875, 0.2227], ["Si", 0.375, 0.625, 0.2227], ["Si", 0.625, 0.375, 0.2227], ["Si", 0.875, 0.125, 0.2227], ["Si", 0.625, 0.875, 0.2227], ["Si", 0.875, 0.625, 0.2227], ["Si", 0.0, 0.25, 0.1781], ["Si", 0.25, 0.0, 0.1781], ["Si", 0.0, 0.75, 0.1781], ["Si", 0.25, 0.5, 0.1781], ["Si", 0.5, 0.25, 0.1781], ["Si", 0.75, 0.0, 0.1781], ["Si", 0.5, 0.75, 0.1781], ["Si", 0.75, 0.5, 0.1781], ["Si", 0.125, 0.125, 0.1336], ["Si", 0.375, 0.375, 0.1336], ["Si", 0.125, 0.625, 0.1336], ["Si", 0.375, 0.875, 0.1336], ["Si", 0.625, 0.125, 0.1336], ["Si", 0.875, 0.375, 0.1336], ["Si", 0.625, 0.625, 0.1336], ["Si", 0.875, 0.875, 0.1336], ["Si", 0.9939, 0.0077, 0.0879], ["Si", 0.243, 0.2548, 0.0881], ["Si", 0.9993, 0.5039, 0.0876], ["Si", 0.2376, 0.7572, 0.0921], ["Si", 0.5015, 0.0069, 0.088], ["Si", 0.7464, 0.2536, 0.0882], ["Si", 0.4974, 0.5061, 0.0898], ["Si", 0.7471, 0.7503, 0.0877], ["Si", 0.1192, 0.3793, 0.0409], ["Si", 0.3755, 0.136, 0.0444], ["Si", 0.116, 0.8753, 0.0451], ["Si", 0.3538, 0.6263, 0.0509], ["Si", 0.6304, 0.3916, 0.0444], ["Si", 0.8733, 0.1365, 0.0435], ["Si", 0.6243, 0.8801, 0.0424], ["Si", 0.8742, 0.628, 0.0419], ["Si", 0.9749, 0.2733, 0.9956], ["Si", 0.2648, 0.9833, 0.0073], ["Si", 0.9764, 0.7714, 0.9969], ["Si", 0.2608, 0.4971, 0.9978], ["Si", 0.4751, 0.2983, 0.0053], ["Si", 0.7426, 0.9186, 0.9779], ["Si", 0.4605, 0.7677, 0.0114], ["Si", 0.7743, 0.4882, 0.994], ["O", 0.1662, 0.8034, 0.6751], ["O", 0.7731, 0.7833, 0.4863], ["O", 0.502, 0.5228, 0.9063], ["O", 0.7458, 0.1745, 0.7999], ["O", 0.9177, 0.6003, 0.7033], ["O", 0.6275, 0.7061, 0.7368], ["O", 0.0371, 0.8154, 0.7519], ["O", 0.7601, 0.2236, 0.4928], ["O", 0.3817, 0.7717, 0.7221], ["O", 0.7727, 0.5051, 0.5561], ["O", 0.4654, 0.0393, 0.9363], ["O", 0.4679, 0.8028, 0.8996], ["O", 0.2356, 0.5915, 0.6393], ["Ta", 0.0255, 0.3805, 0.8374], ["O", 0.9773, 0.8706, 0.5677], ["Ta", 0.7355, 0.3492, 0.7879], ["O", 0.6833, 0.5179, 0.7918], ["O", 0.5143, 0.9269, 0.6768], ["Ta", 0.307, 0.2199, 0.6745], ["O", 0.4369, 0.7556, 0.6283], ["O", 0.564, 0.3128, 0.7792], ["O", 0.218, 0.0258, 0.9588], ["O", 0.8138, 0.3716, 0.7339], ["O", 0.2672, 0.0337, 0.8806], ["Ta", 0.1167, 0.639, 0.9054], ["Ta", 0.892, 0.4004, 0.6788], ["Ta", 0.2753, 0.5062, 0.5024], ["O", 0.5385, 0.267, 0.9568], ["O", 0.6933, 0.8189, 0.9423], ["O", 0.213, 0.7939, 0.9119], ["O", 0.4627, 0.5587, 0.6772], ["Ta", 0.6503, 0.1054, 0.5943], ["Ta", 0.8034, 0.7269, 0.7173], ["O", 0.0686, 0.9935, 0.8098], ["Ta", 0.1147, 0.1179, 0.7698], ["O", 0.6209, 0.0342, 0.8676], ["O", 0.2394, 0.8835, 0.5935], ["O", 0.8869, 0.8904, 0.986], ["O", 0.3092, 0.0646, 0.6489], ["Ta", 0.7097, 0.6038, 0.6009], ["O", 0.8405, 0.8794, 0.6965], ["Ta", 0.8286, 0.8799, 0.5334], ["O", 0.0191, 0.9968, 0.645], ["Ta", 0.5999, 0.122, 0.9204], ["O", 0.0213, 0.7422, 0.8542], ["O", 0.344, 0.3561, 0.6364], ["O", 0.934, 0.9678, 0.4912], ["Ta", 0.455, 0.3641, 0.902], ["O", 0.4466, 0.6247, 0.8054], ["Ta", 0.1829, 0.1621, 0.9138], ["O", 0.3268, 0.4476, 0.7633], ["Ta", 0.212, 0.826, 0.7369], ["O", 0.7752, 0.0425, 0.6272], ["O", 0.428, 0.2145, 0.7184], ["Ta", 0.5579, 0.0794, 0.7049], ["O", 0.7178, 0.5597, 0.9514], ["O", 0.896, 0.2353, 0.6644], ["O", 0.5535, 0.1569, 0.6459], ["O", 0.83, 0.7366, 0.7788], ["Ta", 0.391, 0.9241, 0.6211], ["O", 0.2922, 0.6837, 0.4908], ["O", 0.3069, 0.5058, 0.562], ["O", 0.7282, 0.0563, 0.9548], ["O", 0.8945, 0.4214, 0.4806], ["Ta", 0.2648, 0.5937, 0.8012], ["O", 0.035, 0.4919, 0.8873], ["Ta", 0.0769, 0.857, 0.6176], ["O", 0.4943, 0.9976, 0.5826], ["O", 0.1132, 0.1291, 0.4638], ["O", 0.6242, 0.6177, 0.4553], ["O", 0.2492, 0.3318, 0.4873], ["O", 0.3802, 0.4059, 0.9857], ["Ta", 0.6742, 0.013, 0.8105], ["O", 0.6678, 0.6712, 0.8634], ["O", 0.5033, 0.6776, 0.9729], ["O", 0.0577, 0.444, 0.6685], ["O", 0.0326, 0.2601, 0.7886], ["Ta", 0.3922, 0.3077, 0.7856], ["O", 0.3863, 0.3625, 0.8448], ["O", 0.2472, 0.5967, 0.8614], ["O", 0.0554, 0.212, 0.9557], ["O", 0.2735, 0.1841, 0.7904], ["O", 0.4031, 0.8883, 0.4603], ["Ta", 0.8841, 0.0595, 0.6805], ["O", 0.1111, 0.4937, 0.8031], ["O", 0.7883, 0.4764, 0.6402], ["O", 0.0051, 0.7024, 0.631], ["O", 0.0979, 0.2432, 0.8693], ["Ta", 0.6092, 0.6734, 0.8052], ["O", 0.724, 0.0955, 0.7097], ["Ta", 0.5115, 0.7203, 0.6873], ["O", 0.2275, 0.9939, 0.7381], ["O", 0.3065, 0.2728, 0.9215], ["O", 0.5448, 0.5566, 0.5948], ["O", 0.0116, 0.7045, 0.951], ["O", 0.24, 0.7641, 0.7959], ["Ta", 0.823, 0.345, 0.5335], ["O", 0.7544, 0.7525, 0.5733], ["O", 0.1088, 0.5359, 0.4818], ["O", 0.5863, 0.2682, 0.8807], ["Ta", 0.0986, 0.6153, 0.6778], ["O", 0.9532, 0.2946, 0.5607], ["O", 0.5944, 0.0871, 0.4573], ["Ta", 0.3396, 0.9028, 0.9168], ["O", 0.6895, 0.6936, 0.6608], ["O", 0.8718, 0.3771, 0.9793], ["Ta", 0.3815, 0.5203, 0.6209], ["O", 0.5469, 0.0496, 0.7657], ["O", 0.9803, 0.0777, 0.7302], ["Ta", 0.9683, 0.8407, 0.8088], ["O", 0.2107, 0.5551, 0.9521], ["O", 0.854, 0.3855, 0.833], ["O", 0.1797, 0.6243, 0.7315], ["O", 0.4383, 0.4811, 0.4814], ["O", 0.1724, 0.2277, 0.7071], ["O", 0.6934, 0.2561, 0.5735], ["O", 0.3622, 0.871, 0.9862], ["Ta", 0.6069, 0.6757, 0.9221], ["O", 0.7165, 0.0014, 0.5451], ["O", 0.6095, 0.8497, 0.8042], ["O", 0.8318, 0.9448, 0.8205]]}, "structure_after_r2scan": {"lattice_angstrom": [[10.88, 0.0, 0.0], [0.0, 10.88, 0.0], [0.0, 0.0, 30.537]], "sites_fractional": [["Si", 0.0192, 0.0217, 0.4486], ["Si", 0.2139, 0.2377, 0.4467], ["Si", 0.0019, 0.4876, 0.4493], ["Si", 0.3092, 0.775, 0.4478], ["Si", 0.4952, 0.9918, 0.4351], ["Si", 0.7063, 0.1889, 0.4459], ["Si", 0.5233, 0.5218, 0.4381], ["Si", 0.7284, 0.7206, 0.4404], ["Si", 0.1134, 0.3693, 0.3986], ["Si", 0.3636, 0.1307, 0.402], ["Si", 0.1357, 0.8727, 0.4089], ["Si", 0.3823, 0.6306, 0.3959], ["Si", 0.6263, 0.3602, 0.4038], ["Si", 0.8706, 0.1146, 0.402], ["Si", 0.6275, 0.8669, 0.3962], ["Si", 0.8846, 0.62, 0.4029], ["Si", 0.9906, 0.244, 0.3554], ["Si", 0.2463, 0.9981, 0.3577], ["Si", 0.0058, 0.7527, 0.3594], ["Si", 0.2468, 0.4983, 0.3568], ["Si", 0.4956, 0.2494, 0.3568], ["Si", 0.7518, 0.9961, 0.3546], ["Si", 0.5019, 0.7505, 0.3517], ["Si", 0.7524, 0.494, 0.3586], ["Si", 0.125, 0.125, 0.3117], ["Si", 0.375, 0.375, 0.3117], ["Si", 0.125, 0.625, 0.3117], ["Si", 0.375, 0.875, 0.3117], ["Si", 0.625, 0.125, 0.3117], ["Si", 0.875, 0.375, 0.3117], ["Si", 0.625, 0.625, 0.3117], ["Si", 0.875, 0.875, 0.3117], ["Si", 0.0, 0.0, 0.2672], ["Si", 0.25, 0.25, 0.2672], ["Si", 0.0, 0.5, 0.2672], ["Si", 0.25, 0.75, 0.2672], ["Si", 0.5, 0.0, 0.2672], ["Si", 0.75, 0.25, 0.2672], ["Si", 0.5, 0.5, 0.2672], ["Si", 0.75, 0.75, 0.2672], ["Si", 0.125, 0.375, 0.2227], ["Si", 0.375, 0.125, 0.2227], ["Si", 0.125, 0.875, 0.2227], ["Si", 0.375, 0.625, 0.2227], ["Si", 0.625, 0.375, 0.2227], ["Si", 0.875, 0.125, 0.2227], ["Si", 0.625, 0.875, 0.2227], ["Si", 0.875, 0.625, 0.2227], ["Si", 0.0, 0.25, 0.1781], ["Si", 0.25, 0.0, 0.1781], ["Si", 0.0, 0.75, 0.1781], ["Si", 0.25, 0.5, 0.1781], ["Si", 0.5, 0.25, 0.1781], ["Si", 0.75, 0.0, 0.1781], ["Si", 0.5, 0.75, 0.1781], ["Si", 0.75, 0.5, 0.1781], ["Si", 0.125, 0.125, 0.1336], ["Si", 0.375, 0.375, 0.1336], ["Si", 0.125, 0.625, 0.1336], ["Si", 0.375, 0.875, 0.1336], ["Si", 0.625, 0.125, 0.1336], ["Si", 0.875, 0.375, 0.1336], ["Si", 0.625, 0.625, 0.1336], ["Si", 0.875, 0.875, 0.1336], ["Si", 0.9927, 0.0083, 0.0877], ["Si", 0.2455, 0.253, 0.0885], ["Si", 0.0031, 0.5007, 0.0881], ["Si", 0.2406, 0.7538, 0.0924], ["Si", 0.5044, 0.0043, 0.0883], ["Si", 0.754, 0.2475, 0.0881], ["Si", 0.4999, 0.5031, 0.0903], ["Si", 0.7491, 0.7488, 0.088], ["Si", 0.1221, 0.3748, 0.0408], ["Si", 0.3781, 0.1327, 0.045], ["Si", 0.1172, 0.8719, 0.0464], ["Si", 0.3569, 0.6223, 0.0514], ["Si", 0.635, 0.3872, 0.046], ["Si", 0.8598, 0.116, 0.0394], ["Si", 0.6271, 0.8778, 0.0428], ["Si", 0.8772, 0.6245, 0.0432], ["Si", 0.9756, 0.2632, 0.9991], ["Si", 0.2681, 0.9775, 0.0091], ["Si", 0.9824, 0.7648, 0.998], ["Si", 0.267, 0.4909, 0.9993], ["Si", 0.4812, 0.2932, 0.0067], ["Si", 0.7537, 0.9251, 0.9817], ["Si", 0.4664, 0.7624, 0.0128], ["Si", 0.7796, 0.4821, 0.9962], ["O", 0.1743, 0.794, 0.6758], ["O", 0.7811, 0.7794, 0.4862], ["O", 0.5115, 0.5189, 0.9079], ["O", 0.7606, 0.1672, 0.7992], ["O", 0.9316, 0.5943, 0.704], ["O", 0.6408, 0.6992, 0.7371], ["O", 0.0507, 0.8058, 0.7539], ["O", 0.7675, 0.2179, 0.4926], ["O", 0.3947, 0.7633, 0.7216], ["O", 0.7857, 0.4979, 0.5559], ["O", 0.4744, 0.0337, 0.938], ["O", 0.476, 0.8012, 0.9012], ["O", 0.2529, 0.5829, 0.6411], ["Ta", 0.0377, 0.3739, 0.8381], ["O", 0.9949, 0.8554, 0.5653], ["Ta", 0.7496, 0.342, 0.7881], ["O", 0.7002, 0.5122, 0.7915], ["O", 0.5315, 0.9182, 0.6765], ["Ta", 0.3255, 0.214, 0.6747], ["O", 0.4542, 0.7486, 0.6282], ["O", 0.5764, 0.3062, 0.7837], ["O", 0.2238, 0.0196, 0.96], ["O", 0.8254, 0.3636, 0.7333], ["O", 0.2746, 0.0291, 0.8826], ["Ta", 0.1281, 0.6339, 0.9074], ["Ta", 0.9056, 0.3919, 0.6785], ["Ta", 0.2791, 0.5057, 0.502], ["O", 0.5451, 0.2617, 0.9582], ["O", 0.6999, 0.8176, 0.9461], ["O", 0.2215, 0.7876, 0.9135], ["O", 0.4777, 0.5498, 0.6769], ["Ta", 0.6644, 0.0993, 0.5932], ["Ta", 0.8158, 0.7196, 0.7175], ["O", 0.0783, 0.9896, 0.8097], ["Ta", 0.1295, 0.1124, 0.7699], ["O", 0.6212, 0.0361, 0.8656], ["O", 0.2552, 0.8758, 0.5944], ["O", 0.897, 0.8821, 0.9836], ["O", 0.329, 0.0553, 0.6512], ["Ta", 0.7256, 0.5976, 0.6001], ["O", 0.854, 0.8731, 0.6976], ["Ta", 0.8434, 0.8748, 0.5316], ["O", 0.0289, 0.9829, 0.6435], ["Ta", 0.6056, 0.119, 0.9204], ["O", 0.0326, 0.7389, 0.8555], ["O", 0.3623, 0.3486, 0.6356], ["O", 0.9443, 0.9672, 0.4911], ["Ta", 0.4592, 0.3628, 0.9056], ["O", 0.4641, 0.6174, 0.8072], ["Ta", 0.1853, 0.1562, 0.9162], ["O", 0.3443, 0.4408, 0.7639], ["Ta", 0.2255, 0.816, 0.7372], ["O", 0.7894, 0.0377, 0.6267], ["O", 0.4463, 0.2084, 0.7185], ["Ta", 0.5731, 0.0718, 0.7041], ["O", 0.7253, 0.5568, 0.9535], ["O", 0.9114, 0.2266, 0.6639], ["O", 0.5702, 0.1506, 0.646], ["O", 0.8393, 0.7306, 0.7798], ["Ta", 0.4074, 0.9174, 0.6211], ["O", 0.2957, 0.6832, 0.4905], ["O", 0.3162, 0.5045, 0.5623], ["O", 0.7383, 0.0523, 0.951], ["O", 0.9016, 0.4185, 0.4797], ["Ta", 0.282, 0.5858, 0.803], ["O", 0.0459, 0.4883, 0.8864], ["Ta", 0.0907, 0.8451, 0.6157], ["O", 0.5077, 0.9925, 0.5821], ["O", 0.1171, 0.1305, 0.4641], ["O", 0.6268, 0.6188, 0.4564], ["O", 0.2534, 0.3316, 0.4867], ["O", 0.388, 0.4016, 0.9857], ["Ta", 0.6849, 0.0073, 0.8109], ["O", 0.6764, 0.666, 0.8653], ["O", 0.507, 0.673, 0.9734], ["O", 0.0714, 0.4342, 0.6696], ["O", 0.0463, 0.2534, 0.7883], ["Ta", 0.4048, 0.303, 0.7891], ["O", 0.388, 0.3606, 0.8469], ["O", 0.26, 0.593, 0.8626], ["O", 0.0579, 0.2057, 0.9577], ["O", 0.2887, 0.1753, 0.791], ["O", 0.4061, 0.8888, 0.4614], ["Ta", 0.8987, 0.0515, 0.6796], ["O", 0.1307, 0.4825, 0.8043], ["O", 0.8047, 0.4705, 0.6398], ["O", 0.021, 0.6901, 0.6297], ["O", 0.103, 0.2375, 0.8704], ["Ta", 0.6266, 0.6676, 0.8067], ["O", 0.7399, 0.0866, 0.7096], ["Ta", 0.5254, 0.7098, 0.6871], ["O", 0.2403, 0.9832, 0.7393], ["O", 0.3091, 0.2661, 0.9234], ["O", 0.56, 0.5487, 0.5947], ["O", 0.0214, 0.6939, 0.9528], ["O", 0.2563, 0.7548, 0.7961], ["Ta", 0.8361, 0.3386, 0.5318], ["O", 0.7705, 0.7461, 0.574], ["O", 0.1121, 0.5363, 0.482], ["O", 0.5888, 0.2691, 0.8822], ["Ta", 0.113, 0.6061, 0.6779], ["O", 0.9656, 0.2875, 0.5594], ["O", 0.5967, 0.087, 0.4585], ["Ta", 0.347, 0.9, 0.9185], ["O", 0.7047, 0.6851, 0.6615], ["O", 0.8752, 0.3707, 0.9813], ["Ta", 0.3958, 0.5119, 0.619], ["O", 0.5614, 0.042, 0.7651], ["O", 0.999, 0.0721, 0.7282], ["Ta", 0.9787, 0.8352, 0.8099], ["O", 0.2213, 0.5466, 0.9522], ["O", 0.8655, 0.3772, 0.8335], ["O", 0.1918, 0.6148, 0.7318], ["O", 0.4406, 0.4818, 0.4807], ["O", 0.1927, 0.2211, 0.7084], ["O", 0.7053, 0.2507, 0.5734], ["O", 0.3669, 0.8663, 0.988], ["Ta", 0.6177, 0.6763, 0.9252], ["O", 0.7302, 0.9942, 0.5451], ["O", 0.6221, 0.8432, 0.8044], ["O", 0.8421, 0.9385, 0.8228]]}, "definitions": "The barrier for holes is the channel's valence edge less the insulator's, and that for electrons is the insulator's conduction edge less the channel's. By our own rule, the glass's valence edge passes over one filled level for every 20 anions, which in oxides usually puts it 0.2 to 0.7 eV under the highest, and with nitrogen can put it further. Its conduction edge passes over up to as many empty levels that are spread over fewer than ten atoms.", "run_times": ["r²SCAN and HSE06 on the channel's crystal in our DFT code (8 atoms): 26 s on 16 vCPUs (Intel Xeon).", "melt, quench and vibrations of the glass with PET-MAD, 6 runs (98 atoms): 900 to 1,981 s each on 4 vCPUs (AMD EPYC, Intel Xeon).", "r²SCAN relaxation of the glass in our DFT code, 6 runs (98 atoms): 135 to 507 s each on 16 vCPUs (AMD EPYC, Intel Xeon).", "levels of the glass in our DFT code, once with HSE06 and twice with dielectric-dependent PBE0, 6 runs (98 atoms): 205 to 414 s each on 16 vCPUs (AMD EPYC).", "melt and quench of the insulator on the channel with PET-MAD, 10 runs (209 atoms): 581 to 1,205 s each on 16 vCPUs (AMD EPYC, Intel Xeon).", "r²SCAN relaxation of the stack in our DFT code, 10 runs (209 atoms): 126 to 290 s each on 16 vCPUs (AMD EPYC, Intel Xeon)."]}